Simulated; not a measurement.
{"formula": "BaPd3Au9", "space_group": "C2/m", "property": "relaxed structure and formation energy", "method": {"name": "r²SCAN", "program": "dft", "known_error": "On alloys and other crystals with few anions or none in our tests, it missed measured formation enthalpies by 0.05 eV per atom and volumes by 1.5% on average. Its competing phases and elements may have used any of our builds. Put on one zero, their energies agreed within 0.13 meV per atom in nine of ten, but about one magnetic run in fifty ended in another state."}, "notes": ["A learned potential took the relaxation's first steps, and DFT finished it. No distortion of lower symmetry was looked for, except any that an order of spins or orbitals brings, so the crystal may be unstable against one.", "The values with spin–orbit coupling rest on a further run, with no atom moved. All the others leave it out.", "The hull is built from a list of measured and predicted phases of these elements, in the same method. Most of those were relaxed by a learned potential and then loosely by DFT, which in a few left the potential's cell as it was.", "In our tests the cohesive energies of 22 transition metals missed by 0.4 eV per atom on average, and a compound carries its elements' errors in proportion.", "The states at the Fermi level are averaged over about 0.1 eV.", "A label such as Pd1 counts that element's sites, in the structure's order.", "The formation energy is relative to bcc Ba, fcc Pd (ferromagnetic in r²SCAN, unlike the real metal; the moments lower that metal by about 10 meV per Pd atom) and fcc Au.", "Our list of phases has no other structure of this formula, so none was compared."], "values": {"formation_energy_eV_per_atom": -0.273, "energy_above_hull_meV_per_atom": 21, "cohesive_energy_eV_per_atom": 3.75, "band_gap_eV": 0.0, "states_at_fermi_level_per_eV_per_atom": 0.33, "unenhanced_sommerfeld_coefficient_mJ_per_K2_per_mol_of_atoms": 0.77, "density_g_per_cm3": 14.98, "volume_Å3_per_atom": 19.01, "magnetic_order": "none", "formation_energy_with_spin_orbit_eV_per_atom": -0.268, "band_gap_with_spin_orbit_eV": 0.0, "states_at_fermi_level_with_spin_orbit_per_eV_per_atom": 0.34, "dimensions_of_bonding": 3, "is_polar": false, "nearest_neighbours_Å": {"Au–Au": 2.71, "Pd–Au": 2.71, "Ba–Au": 3.27}, "neighbours": {"Ba": "14 Au at 3.27 to 3.62 Å and 6 Pd (2 at 3.53 and 4 at 3.62 Å)", "Pd1": "10 Au (4 at 2.80 and 6 at 2.83 Å) and 2 Ba at 3.53 Å [icosahedron]", "Pd2": "8 Au at 2.71 to 2.89 Å, 2 Pd at 2.83 Å and 2 Ba at 3.62 Å [icosahedron]", "Au1": "8 Au (4 at 2.71 and 4 at 3.03 Å), 2 Pd at 2.83 Å and 2 Ba at 3.62 Å [icosahedron]", "Au2": "7 Au at 2.71 to 3.18 Å, 3 Pd (1 at 2.71, 1 at 2.75 and 1 at 2.80 Å) and 2 Ba at 3.48 and 3.54 Å [distorted icosahedron]", "Au3": "3 Pd (1 at 2.81, 1 at 2.83 and 1 at 2.89 Å), 9 Au at 2.84 to 3.44 Å and 1 Ba at 3.27 Å"}, "lowest_mixture_of_other_formulas": [{"formula": "Pd3Au8", "space_group": "C2/m", "share_of_atoms": 0.538, "formation_energy_eV_per_atom": -0.099, "structure_is_from": "Alexandria"}, {"formula": "BaPd2Au3", "space_group": "P6/mmm", "share_of_atoms": 0.252, "formation_energy_eV_per_atom": -0.552, "structure_is_from": "Alexandria"}, {"formula": "BaAu5", "space_group": "P6/mmm", "share_of_atoms": 0.21, "formation_energy_eV_per_atom": -0.486, "structure_is_from": "the Materials Project"}], "energy_above_that_mixture_meV_per_atom": 21}, "structure": {"cell": {"a": 5.664, "b": 13.308, "c": 7.055, "beta": 111.63}, "sites": [["Ba", "2a", 0, 0, 0], ["Pd", "2c", 0, 0, 0.5], ["Pd", "4e", 0.25, 0.25, 0], ["Au", "2d", 0, 0.5, 0.5], ["Au", "8j", 0.1077, 0.388, 0.2205], ["Au", "8j", 0.1441, 0.1766, 0.3461]], "relaxed_in": "r²SCAN", "before_relaxation": {"source": "a calculated one from the Alexandria database", "space_group": "C2/m", "cell": {"a": 5.686, "b": 13.495, "c": 7.147, "beta": 111.92}, "sites": [["Ba", "2a", 0, 0, 0], ["Pd", "2c", 0, 0, 0.5], ["Pd", "4e", 0.25, 0.25, 0], ["Au", "2d", 0, 0.5, 0.5], ["Au", "8j", 0.1088, 0.3877, 0.2209], ["Au", "8j", 0.1502, 0.1758, 0.3457]]}}, "notes_on_the_results": {"notes": ["The relaxed crystal is itself among the listed phases, one from Alexandria.", "No lower state came from starting with parallel spins."]}, "run_times": {"relaxation_and_ground_state": ["The learned potential PET-MAD, first guess at the structure, which DFT may not use (13 atoms): 14 s on 4 vCPUs (AMD EPYC).", "r²SCAN single point, 2 runs (13 atoms): 36 s (160 k-points, light settings) and 37 s (40 k-points, spin-polarised) on 4 vCPUs (Intel Xeon).", "r²SCAN single point, 3 runs (13 atoms): from 23 s (160 k-points, spin-polarised, light settings) to 39 s (420 k-points) on 16 vCPUs (Intel Xeon), summing to 90 s.", "r²SCAN relaxation (13 atoms, 192 k-points, 6 steps): 27 s on 16 vCPUs (Intel Xeon).", "r²SCAN single point with band energies (13 atoms, 240 k-points, bands at 294 k-points): 29 s on 16 vCPUs (Intel Xeon).", "r²SCAN single point with density of states (13 atoms, 80 k-points, 640-point k-mesh for the density of states): 27 s on 16 vCPUs (Intel Xeon).", "r²SCAN+SOC single point with density of states (13 atoms, 80 k-points, 640-point k-mesh for the density of states): 1.8 min on 16 vCPUs (Intel Xeon).", "Together these used 81 vCPU-minutes."]}}